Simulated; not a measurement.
{"formula": "CuO", "space_group": "I4/m", "property": "Bader charges", "method": {"name": "r²SCAN+U (U = 3 eV on Cu), with Bader's analysis of the density", "program": "our DFT code", "known_error": "In our tests on over 100 crystals, our DFT code's and VASP's mean charges of an element differed by 0.01 e in the median, and by about 0.3 e at most, in perchlorates, where our DFT code's match a calculation with all the electrons."}, "notes": ["A Bader charge is not an oxidation state: in a salt it's usually smaller, and in an alloy it also counts how the atoms share the space.", "Our own script averages the atoms' charges, and gives any maximum of the density on a bond between two like atoms of a non-metal or metalloid to those atoms.", "The remaining notes are on the crystal's structure and ground state.", "In our tests on ten oxides and oxychlorides of divalent Cu, the gap in r²SCAN with a U missed measured ones by 0.4 eV on average, and was from 1.0 too narrow to 0.4 too wide.", "r²SCAN+U can choose the wrong magnetic order, or give one to a crystal that really has none."], "caution": "The crystal's structure or ground state is in some doubt; see the notes after the results.", "structure": {"cell": {"a": 6.887, "c": 3.871}, "sites": [["Cu", "8h", 0.1025, 0.2913, 0], ["O", "8h", 0.1734, 0.6405, 0]], "relaxed_in": "r²SCAN+U (U = 3 eV on Cu)", "starting_structure": "a calculated one from the Alexandria database"}, "values": {"mean_charges_e": {"Cu": 1.15, "O": -1.15}, "mean_basin_volumes_Å3": {"Cu": 11.1, "O": 11.8}}, "ground_state": {"method": "r²SCAN+U", "program": "our DFT code", "energy_above_hull_meV_per_atom": 76, "magnetic_order": "antiferromagnetic"}, "notes_on_the_results": {"notes": ["The remaining notes are on the crystal's structure and ground state.", "The crystal lies 76 meV per atom above another structure of this formula, one from the Materials Project in space group C2/c. That structure was calculated in its measured magnetic order, which our search of orders doesn't reach.", "In its magnetic order, a distortion strains the crystal by up to 0.2% and shifts atoms by up to 0.01 Å, which is averaged out in the structure that is given."]}, "run_times": {"this_property": ["Our DFT code, r²SCAN+U single point with Bader charges (16 atoms, 192 k-points, spin-polarised): 53 s on 16 vCPUs (AMD EPYC)."]}}